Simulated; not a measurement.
{"formula": "TlMnTiS3", "space_group": "Cmcm", "property": "Bader charges", "method": {"name": "r²SCAN, with Bader's analysis of the density", "program": "our DFT code", "known_error": "In our tests on over 100 crystals, our DFT code's and VASP's mean charges of an element differed by 0.01 e in the median, and by about 0.3 e at most, in perchlorates, where our DFT code's match a calculation with all the electrons."}, "notes": ["Sites are numbered by element in the order of the structure's list, and are given only where an element's atoms differ by 0.05 e or more.", "A Bader charge is not an oxidation state: in a salt it's usually smaller, and in an alloy it also counts how the atoms share the space.", "Our own script averages the atoms' charges, and gives any maximum of the density on a bond between two like atoms of a non-metal or metalloid to those atoms.", "Electrons between the atoms, as in an electride, count as an atom's unless the density has a maximum there.", "The values leave out spin–orbit coupling.", "The remaining notes are on the crystal's structure and ground state.", "Without a U, r²SCAN can turn an insulating sulfide or selenide with moments into a metal, as r²SCAN did GaV₄S₈ in our tests, though most such metals had no gap in HSE06 either.", "r²SCAN can give a metal moments that are too large, or that the real one lacks, and can choose the wrong order."], "values": {"mean_charges_e": {"Tl": 0.65, "Mn": 1.08, "Ti": 1.73, "S": -1.15}, "charges_of_unlike_sites_e": {"S1": -1.19, "S2": -1.14}, "mean_basin_volumes_Å3": {"Tl": 27.9, "Mn": 11.8, "Ti": 9.8, "S": 25.5}}, "structure": {"cell": {"a": 3.656, "b": 14.093, "c": 9.789}, "sites": [["Tl", "4c", 0, 0.2653, 0.25], ["Mn", "4c", 0, 0.555, 0.25], ["Ti", "4a", 0, 0, 0], ["S", "4c", 0, 0.9485, 0.25], ["S", "8f", 0, 0.38, 0.5336]], "relaxed_in": "r²SCAN", "starting_structure": "a calculated one from the Alexandria database"}, "ground_state": {"method": "r²SCAN", "program": "our DFT code", "energy_above_hull_meV_per_atom": 59, "magnetic_order": "antiferromagnetic"}, "run_times": {"this_property": ["Our DFT code, r²SCAN single point with Bader charges (24 atoms, 216 k-points, spin-polarised): 5.0 min on 16 vCPUs (Intel Xeon)."]}}